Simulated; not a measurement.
{"formula": "Zr7N8", "space_group": "P-1", "property": "Bader charges", "method": {"name": "r²SCAN, with Bader's analysis of the density", "program": "our DFT code", "known_error": "In our tests on over 100 crystals, our DFT code's and VASP's mean charges of an element differed by 0.01 e in the median, and by about 0.3 e at most, in perchlorates, where our DFT code's match a calculation with all the electrons."}, "notes": ["Sites are numbered by element in the order of the structure's list, and are given only where an element's atoms differ by 0.05 e or more.", "A Bader charge is not an oxidation state: in a salt it's usually smaller, and in an alloy it also counts how the atoms share the space.", "Our own script averages the atoms' charges, and gives any maximum of the density on a bond between two like atoms of a non-metal or metalloid to those atoms.", "Electrons between the atoms, as in an electride, count as an atom's unless the density has a maximum there."], "values": {"mean_charges_e": {"Zr": 2.13, "N": -1.86}, "charges_of_unlike_sites_e": {"Zr1": 2.08, "Zr2": 2.13, "Zr3": 2.15, "Zr4": 2.14, "N1": -1.95, "N2": -1.84, "N3": -1.84, "N4": -1.83}, "mean_basin_volumes_Å3": {"Zr": 11.2, "N": 13.9}}, "structure": {"cell": {"a": 5.576, "b": 5.594, "c": 6.462, "alpha": 89.96, "beta": 106.94, "gamma": 99.75}, "sites": [["Zr", "1a", 0, 0, 0], ["Zr", "2i", 0.0051, 0.4983, 0.2576], ["Zr", "2i", 0.4789, 0.2492, 0.8664], ["Zr", "2i", 0.4931, 0.2361, 0.3766], ["N", "2i", 0.2492, 0.3765, 0.0651], ["N", "2i", 0.2594, 0.393, 0.5634], ["N", "2i", 0.2613, 0.8646, 0.3042], ["N", "2i", 0.2634, 0.8689, 0.8275]], "relaxed_in": "r²SCAN", "starting_structure": "a calculated one from the Open Quantum Materials Database"}, "ground_state": {"method": "r²SCAN", "program": "our DFT code", "energy_above_hull_meV_per_atom": 3, "magnetic_order": "none"}, "run_times": {"this_property": ["Our DFT code, r²SCAN single point with Bader charges (15 atoms, 486 k-points): 17 s on 16 vCPUs (AMD EPYC)."]}}